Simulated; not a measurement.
{"formula": "Ca3Rh2Ga3", "space_group": "Pnma", "property": "electron–phonon coupling and superconductivity", "method": {"name": "Harmonic phonons and their coupling to the electrons by linear response in PBEsol, without spin–orbit coupling, and then the isotropic Eliashberg equations, with an assumed μ* of 0.13, the conventional value (arXiv:cond-mat/9604124), which we take at the phonons' root mean square energy", "program": "dft", "known_error": "In our tests on 33 superconductors, which were without spin–orbit coupling, it missed the measured transition temperatures by a factor of about two on average, and 19 values of λ that are inferred from experiment by a factor of 1.4."}, "notes": ["The mesh of phonons stands for a supercell 14 Å wide. The electrons' smearing of 0.4 eV, with which the phonons were calculated, can hide a weak charge-density wave. For the sums over the Fermi surface, the phonons and their coupling were interpolated onto a much denser mesh.", "A transition temperature of zero means that none was found down to 0.1 K.", "Our own script gets the gap at 0 K, which is Δ and not 2Δ, from the isotropic transition by Mitrović's fit, the coherence length from that gap, and the penetration depth from λ and the plasma energy, as means over directions for a crystal without defects.", "It's in PBEsol since the DFT code's linear response in r²SCAN, as we've set it up, could have outlasted the time that we give a run."], "caution": "Some of these results are doubtful; see the notes after them.", "structure": {"cell": {"a": 8.059, "b": 14.789, "c": 5.835}, "sites": [["Ca", "4c", 0.1994, 0.25, 0.1187], ["Ca", "8d", 0.0475, 0.1085, 0.6162], ["Rh", "8d", 0.1082, 0.5956, 0.8987], ["Ga", "4c", 0.3555, 0.25, 0.5773], ["Ga", "8d", 0.1801, 0.0404, 0.1283]], "relaxed_in": "r²SCAN", "starting_structure": "a calculated one from the Materials Project"}, "values": {"electron_phonon_coupling_lambda": 0.41, "lambda_by_the_element_that_moves": {"Ca": 0.11, "Rh": 0.14, "Ga": 0.17}, "three_lowest_branches_share_of_lambda_percent": 16, "most_strongly_coupled_share_of_the_zone_that_gives_half_of_lambda_percent": 46, "superconducting_temperature_K": 0.23, "superconducting_temperature_at_other_mu_star_K": {"0.10": 0.51, "0.16": 0}, "superconducting_temperature_anisotropic_K": 0.24, "superconducting_temperature_by_mcmillans_formula_K": 0.27, "superconducting_temperature_by_allen_and_dynes_formula_K": 0.28, "superconducting_gap_meV": 0.034, "london_penetration_depth_nm": 120, "coherence_length_nm": 1000, "sommerfeld_coefficient_with_phonon_enhancement_mJ_per_K2_per_mol_of_formula_units": 14, "states_of_both_spins_at_fermi_level_per_eV_per_atom": 0.53, "plasma_energy_eV": 1.9, "root_mean_square_fermi_speed_1e6_m_per_s": 0.24, "coupling_weighted_logarithmic_mean_phonon_energy_meV": 10, "coupling_weighted_root_mean_square_phonon_energy_meV": 14, "lambda_times_mean_square_phonon_energy_meV2": 81, "phonon_energy_below_which_half_of_lambda_lies_meV": 11, "highest_phonon_energy_meV": 30}, "ground_state": {"method": "r²SCAN", "program": "dft", "energy_above_hull_meV_per_atom": 11, "magnetic_order": "none"}, "notes_on_the_results": {"notes": ["The values aren't for the structure given, but for the one to which it relaxes again in PBEsol, where its volume is 2.5% smaller.", "The anisotropic transition temperature is from equations that let the gap vary over the Fermi surface, and follow the density of states away from the Fermi level. At a quarter of that temperature, the middle 90% of the states at the Fermi level have gaps of 0.029 to 0.044 meV, a spread of 42% of their mean. With a transition under 1 K, that spread is unsure, and isn't among the values.", "With an eighth of the points on the mesh for the Fermi surface, λ comes out within 1%, and the transition within 0.1 K. The full mesh's density of states is within 3% of the converged one. The phonons' own mesh wasn't refined. At q = (0, 0.5, 0), q = (0, 0.5, 0.5), q = (0.5, 0, 0), q = (0.5, 0, 0.5), q = (0.5, 0.5, 0) and q = (0.5, 0.5, 0.5) in the reciprocal axes of the cell that is given, where a distortion would double the primitive cell, the phonons are merely interpolated, so an instability there could be missed."]}, "run_times": {"this_property": ["PBEsol single point (32 atoms, 18 k-points): 32 s on 4 vCPUs (Intel Xeon).", "PBEsol single point (32 atoms, 140 k-points): 34 s on 16 vCPUs (Intel Xeon).", "PBEsol relaxation (32 atoms, 60 k-points, 5 steps): 28 s on 16 vCPUs (Intel Xeon).", "PBEsol DFPT electron–phonon coupling with its ground state, Boltzmann resistivity and Eliashberg equations (32 atoms, 32 k-points, 4-point q-mesh, 864-point fine k- and q-mesh): 66 min on 60 vCPUs (AMD EPYC).", "Together these used 66 vCPU-hours."]}}